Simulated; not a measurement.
{"formula": "Rb2V3O8", "space_group": "P4bm", "property": "band gap and magnetic moments under pressure", "method": {"name": "r²SCAN+U (U = 1 eV on V), from cells of slightly less and more volume with the shape and atoms relaxed, at 0 K", "program": "dft", "known_error": "In our tests of r²SCAN on nine mostly stiff crystals without moments, the gap's dE/d ln V was on average 1.0 eV from the measured one and its dE/dP 7 meV per GPa, though a soft crystal's error per GPa can be many times that, and those tests say nothing of a magnet's slopes."}, "notes": ["The remaining notes are on the crystal's structure and ground state.", "r²SCAN+U can choose the wrong magnetic order, or give one to a crystal that really has none.", "A U can give moments to a compound with one d electron that really has none, as it does the metal SrVO₃, and VO₂, whose ions really pair."], "caution": "Some of these results are doubtful; see the notes after them.", "values": {"gap_slope_with_pressure_meV_per_GPa": -27.0, "gap_slope_with_log_volume_eV": 0.85, "least_direct_gap_slope_with_log_volume_eV": 0.87, "log_moment_slope_with_log_volume": 0.08, "hydrostatic_bulk_modulus_GPa": 31.3}, "structure": {"cell": {"a": 8.898, "c": 5.614}, "sites": [["Rb", "4c", 0.1698, 0.6698, 0], ["V", "2a", 0, 0, 0.4695], ["V", "4c", 0.3664, 0.8664, 0.4749], ["O", "2a", 0, 0, 0.7546], ["O", "2b", 0.5, 0, 0.3594], ["O", "4c", 0.3703, 0.8703, 0.7655], ["O", "8d", 0.085, 0.1929, 0.3672]], "relaxed_in": "r²SCAN+U (U = 1 eV on V)", "starting_structure": "a calculated one from the Materials Project"}, "ground_state": {"method": "r²SCAN+U", "program": "dft", "energy_above_hull_meV_per_atom": 0, "band_gap_eV": 1.73, "magnetic_order": "ferromagnetic", "kind_of_order_is_decided_in_this_method": false}, "notes_on_the_results": {"notes": ["With 2% less and more volume (steps of 0.02 in ln V), and the shape and atoms relaxed, in the same magnetic order, the pressure changes by +0.64 and −0.61 GPa, which is a bulk modulus of 31.3 GPa. Each 1% of volume changes a by 0.08% and c by 0.85%.", "The r²SCAN+U gap changes by −17 meV when squeezed and by +17 meV when stretched, so dE/d ln V is 0.85 eV and dE/dP is −27.0 meV per GPa.", "The least direct gap changes by −18 meV when squeezed and by +17 meV when stretched, so its dE/d ln V is 0.87 eV and its dE/dP is −27.8 meV per GPa.", "The integral of the spin density's size, which is 0.11 μB per atom, changes by −0.16% when squeezed and by +0.15% when stretched, so d ln m/d ln V is 0.08. The net moment doesn't change.", "A slope of under 1 eV in the volume is within the method's error, so even its sign is unsure.", "The remaining notes are on the crystal's structure and ground state.", "The magnetic order is undecided, since the lowest states are too close to rank with confidence."]}, "run_times": {"this_property": ["r²SCAN+U relaxation in a fixed cell, 5 runs (26 atoms, 90 k-points, spin-polarised): from 58 s (2 steps) to 2.0 min (7 steps) on 16 vCPUs (AMD EPYC), summing to 6.6 min.", "r²SCAN+U single point with band energies, 3 runs (26 atoms, 90 k-points, bands at 32 k-points, spin-polarised): 34 to 41 s each on 16 vCPUs (AMD EPYC), summing to 1.9 min.", "Together these used 2.3 vCPU-hours."]}}